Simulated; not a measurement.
{"subject": "Diffusion of one W adatom on two layers of pseudomorphic Cu on Ir(111)", "series": ["Adatoms on two layers of pseudomorphic Cu on Ir(111), in which the adatom changes", "W adatoms on Ir(111), with a pseudomorphic cap beneath them, in which the cap changes"], "substrate": "The cell has Cu₃₂Ir₄₈ and one adatom, in 10.84 × 10.84 Å at 60°, and is 24.4 Å high. It was cut from the fcc crystal (a = 3.834 Å in r²SCAN+rVV10), with close-packed rows along x, and its lowest 32 atoms are held. The added element's arrangement is a chosen model, begun on the sites that continue the metal's own stacking, and wasn't compared with others, such as mixed, clustered or misfitted ones. The clean slab was relaxed in each semilocal method, also from one random shake, which found nothing lower by over 0.02 eV. No other reconstruction was tried, whatever the real face does.", "method": {"r²SCAN+rVV10": "Plane-wave PAW in the DFT code, with a cutoff of 570 eV (the middle of a smooth one), 3 × 3 k-points centred on Γ, Gaussian smearing of 0.15 eV extrapolated to zero, and a dipole correction. Spin is collinear, with a free moment. Each site and saddle is converged to 0.03 eV/Å on DFT's own forces, and each saddle's DFT curvature along its path is negative or nearly zero, unless a doubt says otherwise. Forces had an SCF tolerance of 1e-6 eV an atom, which is looser than the default. Each energy had the default, and the program's search for lower electronic states.", "PBEsol": "Converged in the same way at its own lattice constant (-0.1%), with a cutoff of 420 eV. Its points began at r²SCAN+rVV10's, and it had no search of its own for other sites or paths.", "RPBE": "Converged in the same way at its own lattice constant (+1.4%), with a cutoff of 420 eV. Its points began at r²SCAN+rVV10's, and it had no search of its own for other sites or paths.", "search": "The learned potential PET-MAD-S v1.6.0 and then PET-OMat-S v1.0.0, corrected to this case's 21 r²SCAN+rVV10 points, proposed the structures. From 6 unlike places it found 1 site and traced 1 path between sites, and 1 exchange with one surface atom, of which DFT followed the lowest if it came within about 0.6 eV of the hops. Every energy here is DFT's, but which sites a saddle joins, and the stability of each point in other directions, rest on that corrected potential.", "left_out": "The energies have no zero-point or thermal part, and no spin–orbit coupling. The cell is neutral, and the surface has no defects but those named."}, "known_errors": ["No measurement on a strained, capped, alloyed or partly covered metal was compared. Against 87 measured barriers on flat faces, mostly of metals, r²SCAN+rVV10's median error is 26% (0.08 eV), more often too high than too low, which misses our mark of 20%. Between cases that share an adatom or a substrate and differ by over 0.1 eV, it has the right order in 169 of 186 pairs, with a mean error of 47% of the mean difference. The measurements have errors too, and those of different laboratories sometimes differ severalfold. On the 67 that all three have, the median errors are 25% in r²SCAN+rVV10, 26% in PBEsol and 19% in RPBE.", "Against 26 measured adsorption energies of metal atoms, nearly all on metals, r²SCAN+rVV10's median error is 26% (0.53 eV; always guessing the measured median gives 15%), and it binds too strongly in 21. That misses our mark of 10%.", "A harder search from other starts, begun on another potential, was made for 24 random cases of this sort. It changed none of 31 barriers by over 0.03 eV, and 2 more had a value in only one of the searches. Rearranged structures are only met by chance, and it met one over 0.1 eV below the usual search's lowest in 1 of those cases. In one its lowest site was 1.6 eV (20%) higher.", "In 15 random cases on flat metals, two more layers with a finer k-mesh and more vacuum changed barriers by a mean of 0.01 eV (2% of their mean size) and at most 0.03 eV, and adsorption energies by a mean of 0.04 eV (1% or less of their mean size) and at most 0.14 eV. In 1 case the larger cell gave no barrier. In one more the two cells' lowest sites were unlike structures, 2.8 eV apart.", "In 11 random cases on flat metals, a wider cell changed barriers by a mean of 0.01 eV (3% of their mean size) and at most 0.07 eV, and adsorption energies by a mean of 0.04 eV (1% of their mean size) and at most 0.11 eV. In one more the two cells' lowest sites were unlike structures, 1.1 eV apart."], "meanings": "An adsorption energy is from the clean slab and the free atom, and is negative where the atom binds. A barrier for hopping is the highest saddle on the lowest route that was found from the adatom's lowest site to a copy of it, less that site's energy. A structure counts as rearranged, and not as a site, if an atom of the slab has left its place, or if the adatom lies over 2 Å below where it would touch the slab from above (by covalent radii). In an exchange the adatom takes a surface atom's place, and that atom becomes the adatom. Its barrier also counts from the lowest site.", "doubts": ["Some of these results are doubtful; see the notes after them."], "energies_eV": {"barrier for hopping, in the easiest direction": {"r²SCAN+rVV10": 0.448, "PBEsol": 0.688, "RPBE": 0.226}, "barrier for exchange with a surface atom": {"r²SCAN+rVV10": 0.112, "PBEsol": 0.09, "RPBE": 0.156}, "adsorption energy": {"r²SCAN+rVV10": -3.708, "PBEsol": -4.546, "RPBE": -2.916}, "energy after an exchange, from the adatom's lowest site": {"r²SCAN+rVV10": -1.519}, "adsorption energy in the rearranged structure": {"r²SCAN+rVV10": -5.227}}, "agreement_between_methods": ["The barrier for hopping spans 0.462 eV among these 3 methods, or 102% of their mean size.", "The adsorption energy spans 1.630 eV among these 3 methods, or 44% of their mean size.", "Of the easiest hop and exchange, exchange is lower in r²SCAN+rVV10, PBEsol and RPBE.", "They agree on the sign of each energy that more than one of them gives."], "routes_in_r²SCAN+rVV10": {"barrier for hopping, in the easiest direction": "Routes of this height span the whole plane. On the corrected potential one of them has 1 move, of 2.7 Å, and advances by (-1.4, -2.4) Å.", "barrier for exchange with a surface atom": "On the corrected potential the Cu atom that is pushed out ends 2.8 Å from where the adatom was."}, "sites_and_saddles_in_r²SCAN+rVV10": {"lowest site": {"place": "an hcp hollow (above an atom of the second layer)", "nearest_neighbours_A": "3 Cu at 2.36, 1 Cu at 2.61", "height_over_the_clean_slab's_outermost_atom_A": 0.87, "most_displaced_atom_of_the_slab": "Cu, by 0.63 Å", "adatom's_Bader_charge_e": 0.41, "adatom's_Hirshfeld_moment_muB": 2.03, "cell's_moment_muB": 2.46, "change_in_the_work_function_eV": 0.05, "atoms_around_the_adatom_A": "W 0.00 0.00 0.00; Cu 1.90 1.10 -0.88; Cu 0.00 -2.20 -0.88; Cu -1.90 1.10 -0.88; Cu 0.00 0.00 -2.61; Cu 2.41 -1.39 -0.77; Cu 0.00 2.78 -0.77; Cu -2.41 -1.39 -0.77; Cu 2.76 -0.03 -2.79; Cu 1.35 2.40 -2.79; Cu 1.40 -2.38 -2.79; Cu -1.36 2.40 -2.79; Cu -2.76 -0.03 -2.79; Cu -1.41 -2.38 -2.79"}, "saddle of the hop": {"energy_over_the_lowest_site_eV": 0.448, "place": "an fcc hollow (above no atom of the second layer)", "nearest_neighbours_A": "1 Cu at 2.43, 2 Cu at 2.46", "height_over_the_clean_slab's_outermost_atom_A": 1.65, "most_displaced_atom_of_the_slab": "Cu, by 0.28 Å", "adatom's_Bader_charge_e": 0.26, "adatom's_Hirshfeld_moment_muB": 3.39, "cell's_moment_muB": 3.64, "change_in_the_work_function_eV": -0.22, "adatom's_rough_share_of_the_motion_along_the_path": 0.38, "atoms_around_the_adatom_A": "W 0.00 0.00 0.00; Cu 1.54 -0.90 -1.66; Cu -0.09 1.83 -1.64; Cu -1.63 -0.84 -1.64; Cu 2.53 1.53 -1.57; Cu -0.06 -2.96 -1.57; Cu -2.70 1.56 -1.59; Cu 1.26 0.79 -3.53; Cu -0.06 -1.50 -3.53; Cu -1.40 0.80 -3.54"}, "saddle of the exchange": {"energy_over_the_lowest_site_eV": 0.112, "nearest_neighbours_A": "1 Cu at 2.32, 2 Cu at 2.39, 1 Cu at 2.45, 2 Cu at 2.77", "height_over_the_clean_slab's_outermost_atom_A": 0.51, "most_displaced_atom_of_the_slab": "Cu, by 1.20 Å, with its neighbours 2 Cu at 2.22, 1 W at 2.32, 2 Cu at 2.45 Å", "adatom's_Bader_charge_e": 0.45, "adatom's_Hirshfeld_moment_muB": 1.93, "cell's_moment_muB": 2.57, "change_in_the_work_function_eV": 0.17, "adatom's_rough_share_of_the_motion_along_the_path": 0.43, "atoms_around_the_adatom_A": "W 0.00 0.00 0.00; Cu 0.00 -2.29 -0.37; Cu 1.81 1.48 -0.49; Cu -1.81 1.48 -0.49; Cu 0.00 0.55 -2.39; Cu -2.54 -1.02 -0.40; Cu 2.54 -1.02 -0.40; Cu 1.34 -1.85 -2.38; Cu -1.35 -1.85 -2.38; Cu 0.00 3.44 -0.47; Cu 2.75 0.43 -2.42; Cu -2.76 0.43 -2.42; Cu 1.35 2.83 -2.44; Cu -1.36 2.83 -2.44; Cu 1.81 -3.57 -0.44; Cu -1.82 -3.57 -0.44"}, "end of the exchange": {"energy_over_the_lowest_site_eV": -1.519, "nearest_neighbours_A": "1 Cu at 2.46, 3 Cu at 2.51, 2 Cu at 2.65, 2 Cu at 2.68, 2 Cu at 2.76", "height_over_the_clean_slab's_outermost_atom_A": 0.05, "most_displaced_atom_of_the_slab": "Cu, by 2.48 Å, with its neighbours 2 Cu at 2.37, 1 W at 2.46 Å", "place": "in the place of the atom that it pushed out", "adatom's_Bader_charge_e": 0.52, "adatom's_Hirshfeld_moment_muB": 0.0, "change_in_the_work_function_eV": -0.09, "atoms_around_the_adatom_A": "W 0.00 0.00 0.00; Cu -1.47 -0.85 1.78; Cu -1.37 -0.79 -1.94; Cu 1.33 -0.82 -1.96; Cu -0.05 1.56 -1.96; Cu 1.32 2.29 0.00; Cu 2.65 -0.01 0.00; Cu 1.32 -2.33 0.01; Cu -1.35 2.31 0.01; Cu -1.33 -2.42 0.00; Cu -2.76 0.06 0.00; Cu 2.68 1.55 -1.94; Cu -0.01 -3.15 -1.94; Cu -2.73 1.56 -1.94"}}, "clean_surface": {"work_function_eV": {"r²SCAN+rVV10": 4.56, "PBEsol": 4.6, "RPBE": 4.32}, "top_layer's_d_band_centre_from_the_Fermi_level_eV": {"r²SCAN+rVV10": {"Cu": -2.38}}}, "free_atom": {"moment_muB": {"r²SCAN+rVV10": 6.0, "PBEsol": 6.0, "RPBE": 6.0}, "note": "Each is that method's lowest state, while the real atom has 4 unpaired electrons (by ASE's table)."}, "notes_on_the_results": {"doubts": ["The search met a structure in which the atom has gone beneath the surface, or displaced or reacted with its atoms, and which is 1.52 eV lower in r²SCAN+rVV10. So any barriers are those of a metastable adatom. In r²SCAN+rVV10 that structure is the exchange's end.", "In r²SCAN+rVV10 a path between sites that is lower than the hop leads down into a rearranged structure, on the corrected potential. It wasn't counted as a hop, so the atom may well sink or react before it hops, and no rates are given.", "At the lowest site the atom lies at least partly within the top layer, so it is no ordinary adatom, and a hop's barrier includes its climb out.", "For the saddle of the exchange, the program warned in r²SCAN+rVV10 that it couldn't confirm the electronic state as the lowest.", "The methods give the adatom unlike spins at its lowest site, with 2.0 μB in r²SCAN+rVV10, 1.0 μB in PBEsol and 1.9 μB in RPBE."]}, "run_times": ["r²SCAN+rVV10 relaxation of a bulk metal in the DFT code (1 atoms): 12 s on 8 vCPUs (AMD EPYC).", "r²SCAN+rVV10 relaxation of a clean slab (80 atoms): 1,853 s on 16 vCPUs (AMD EPYC).", "search for sites and paths on the learned potential PET-MAD-S v1.6.0 (81 atoms): 439 s on 8 vCPUs (AMD EPYC).", "r²SCAN+rVV10 single points that steer the search in the DFT code, 5 runs (81 atoms): 310 to 1,116 s each on 16 vCPUs (AMD EPYC, AMD EPYC 9755).", "search for sites and paths on the learned potential PET-MAD-S v1.6.0, corrected to the DFT points so far, 2 runs (81 atoms): 514 to 825 s each on 8 vCPUs (AMD EPYC).", "r²SCAN+rVV10 points that settle a minimum, and its search for lower states, in the DFT code, 2 runs (81 atoms): 1,211 to 2,218 s each on 16 vCPUs (AMD EPYC, Intel Xeon).", "r²SCAN+rVV10 points that settle a saddle, and its search for lower states, in the DFT code, 2 runs (81 atoms): 2,929 to 3,228 s each on 16 vCPUs (Intel Xeon).", "search for sites and paths on the learned potential PET-OMat-S v1.0.0, corrected to the DFT points so far (81 atoms): 128 s on 8 vCPUs (AMD EPYC).", "r²SCAN+rVV10 single point of a clean slab, with the search for lower states, in the DFT code (80 atoms): 2,869 s on 16 vCPUs (Intel Xeon).", "r²SCAN+rVV10 states of a free atom in the DFT code (1 atoms): 43 s on 8 vCPUs (AMD EPYC).", "PBEsol relaxation of a bulk metal in the DFT code (1 atoms): 8 s on 8 vCPUs (AMD EPYC).", "PBEsol relaxation of a clean slab, 2 runs (80 atoms): 22 to 283 s each on 16 vCPUs (AMD EPYC).", "PBEsol single point of a clean slab, with the search for lower states, in the DFT code (80 atoms): 527 s on 16 vCPUs (AMD EPYC).", "PBEsol states of a free atom in the DFT code (1 atoms): 13 s on 8 vCPUs (AMD EPYC).", "PBEsol points that settle a minimum, and its search for lower states, in the DFT code (81 atoms): 403 s on 16 vCPUs (AMD EPYC).", "PBEsol points that settle a saddle, and its search for lower states, in the DFT code, 2 runs (81 atoms): 595 to 1,440 s each on 16 vCPUs (AMD EPYC, Intel Xeon).", "RPBE relaxation of a bulk metal in the DFT code (1 atoms): 9 s on 8 vCPUs (AMD EPYC).", "RPBE relaxation of a clean slab, 2 runs (80 atoms): 37 to 296 s each on 16 vCPUs (AMD EPYC).", "RPBE single point of a clean slab, with the search for lower states, in the DFT code (80 atoms): 621 s on 16 vCPUs (Intel Xeon).", "RPBE states of a free atom in the DFT code (1 atoms): 13 s on 8 vCPUs (AMD EPYC).", "RPBE points that settle a minimum, and its search for lower states, in the DFT code (81 atoms): 370 s on 16 vCPUs (AMD EPYC).", "RPBE points that settle a saddle, and its search for lower states, in the DFT code, 2 runs (81 atoms): 529 to 542 s each on 16 vCPUs (AMD EPYC)."]}